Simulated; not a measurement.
{"formula": "FeIn2Te4", "space_group": "I-42m", "property": "band gap", "method": {"name": "HSE06, without phonons or spin–orbit coupling, but for the values that name the coupling", "program": "dft", "known_error": "In our tests on 44 magnetic insulators of 3d metals, HSE06 missed the measured gap, mostly an edge of absorption, by 0.7 eV on average, and was usually too wide."}, "notes": ["Whether the gap is direct is judged in the zone of the magnetic cell, which is twice as large as the crystal's primitive cell and folds its bands.", "HSE06 can open a false gap in a magnetic chalcogenide, pnictide or intermetallic compound of V, Cr, Fe, Co or Ni that is really a metal, or make a real gap far too wide: in one of our tests three times the measured one.", "That is with the moments along c, and is only an estimate, since a magnet's band edges may be other states in the two methods.", "The remaining notes are on the crystal's structure and ground state.", "r²SCAN+rVV10 can choose the wrong magnetic order, or give one to a crystal that really has none."], "structure": {"cell": {"a": 6.184, "c": 12.342}, "sites": [["Fe", "2a", 0, 0, 0], ["In", "4d", 0, 0.5, 0.25], ["Te", "8i", 0.2398, 0.2398, 0.3924]], "relaxed_in": "r²SCAN+rVV10", "starting_structure": "a calculated one from the Alexandria database"}, "values": {"band_gap_eV": 1.48, "gap_type": "direct", "least_direct_gap_eV": 1.48, "band_gap_with_spin_orbit_eV": 1.48}, "ground_state": {"method": "r²SCAN+rVV10", "program": "dft", "energy_above_hull_meV_per_atom": 28, "band_gap_eV": 0.53, "band_gap_with_spin_orbit_eV": 0.53, "magnetic_order": "antiferromagnetic"}, "notes_on_the_results": {"notes": ["Spin–orbit coupling doesn't change the gap in r²SCAN+rVV10 on this structure, and so is taken not to change HSE06's."]}, "run_times": {"this_property": ["HSE06 single point with band energies (14 atoms, 25 k-points, bands at 5 k-points, spin-polarised): 93 s on 16 vCPUs (AMD EPYC)."]}}